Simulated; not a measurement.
{"formula": "ScNiPtZn", "space_group": "F-43m", "property": "optical response and colour of a metal", "method": {"name": "r²SCAN", "program": "dft", "known_error": "In our tests on 21 metals, its reflectance near 633 nm missed the measured one by 4 percentage points in the median, but by 19 to 28 in copper, TiN and AuAl₂, and in an earlier test by 38 in VN."}, "notes": ["The spectrum is that of independent particles, without local fields or spin–orbit coupling. The free electrons' damping isn't calculated, but taken as 0.1 eV. The transitions between bands are smeared by 0.1 eV, and their lifetimes, which would smooth peaks and dips, are left out.", "A reflectance is a flat surface's at normal incidence, and the colour is that of its mirror reflection in daylight. They and ε are means over polarisations. The film is free-standing and has that mean ε, and the sunlight is AM1.5G. The sphere is far smaller than the wavelength, and a value for a range is a mean over photon energy.", "The lowest plasmon is taken as the first energy at which ε₁ rises through zero with an ε₂ under 2, or under 5 if that zero is sharp. The strongest peak of energy loss can lie far higher."], "values": {"unscreened_plasma_energy_of_free_electrons_eV": 5.98, "lowest_plasmon_eV": 5.9, "interband_onset_eV": null, "reflectance_percent": {"450 nm": 40, "550 nm": 53, "633 nm": 56, "650 nm": 56}, "permittivity_at_633_nm": {"ε1": -4.9, "ε2": 13}, "interband_ε2": {"0.5 eV": 95, "0.75 eV": 26, "1 eV": 18, "1.25 eV": 18, "1.5 eV": 13, "2 eV": 13, "3 eV": 10, "5 eV": 9.3}, "plasmonic_quality_−ε1/ε2_at_633_nm": 0.36, "colour_CIELAB": {"L*": 77, "a*": -1, "b*": 12, "C*": 12}, "sunlight_absorbed_by_an_opaque_piece_percent": 37, "daylight_through_a_10_nm_film_percent": 36, "absorption_of_a_small_sphere_in_water_um2_per_um3": {"400 to 700 nm": 23, "700 to 1350 nm": 6.1}, "mean_interband_ε2_from_800_to_2500_nm": 27}, "structure": {"cell": {"a": 6.176}, "sites": [["Sc", "4a", 0, 0, 0], ["Ni", "4c", 0.25, 0.25, 0.25], ["Pt", "4d", 0.75, 0.75, 0.75], ["Zn", "4b", 0.5, 0.5, 0.5]], "relaxed_in": "r²SCAN", "starting_structure": "a calculated one from the Open Quantum Materials Database"}, "ground_state": {"method": "r²SCAN", "program": "dft", "energy_above_hull_meV_per_atom": 76, "magnetic_order": "none"}, "notes_on_the_results": {"notes": ["The mean ε₁ first rises through zero at 2.64 eV, but with an ε₂ of 9.1 that is too damped to count as a plasmon. The lowest zero that is sharp, or has little loss, is the plasmon at 5.90 eV.", "Up to 8 eV, the mean ε₂ of the transitions between bands has local peaks of 14 at 4.6 eV and 8.5 at 6.6 eV. It is already over 1 at 0.3 eV, the lowest energy that is looked at, so no onset is given. A clear window, in which it stays under 1 just above the plasmon, is looked for only where the plasmon lies under 5 eV.", "Between 0.5 and 5 eV, a small sphere of it in water absorbs with its most prominent peak at 3.16 eV, where its cross-section for each volume is 33 μm² per μm³ and ε is 0.24 + 8.5i. By 5 eV that cross-section has risen further, to 57. The sphere's plasmon needs ε₁ near −3.5 and a small ε₂."]}, "run_times": {"this_property": ["r²SCAN single point with independent-particle optics (4 atoms, 1,024 k-points, 65 bands, k·p interpolation between the k-points): 36 s on 4 vCPUs (Intel Xeon)."]}}